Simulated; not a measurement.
{"formula": "Rb2TeS2", "space_group": "Cmc2_1", "property": "refractive index and optical absorption", "method": {"name": "r²SCAN+rVV10 by independent particles, moved to HSE06's gap, without excitons, local fields, phonons or spin–orbit coupling", "program": "dft", "known_error": "In our tests on 54 crystals with direct gaps over 1.2 eV, it missed the refractive index measured below the gap by 3% on average, while Abbe numbers were about a quarter too high, and absorption near the edge was often only half the measured."}, "notes": ["Local fields, which are strong in a molecule or a molecular ion, would lower the index most along its bonds, and can halve the birefringence. If p, d or f levels of Te form a band edge, spin–orbit coupling mixes them, which can brighten a weak or forbidden transition, though not one that parity forbids, and can shrink the spread between polarisations.", "The onsets share the error of HSE06's gap. In our tests on 150 semiconductors to which it gave 1 to 4 eV, HSE06 missed the measured gap by 0.3 eV on average, and was up to about 1 eV too narrow in ionic ones.", "Coordinates of k are in the reciprocal axes of the conventional cell.", "The remaining notes are on the crystal's structure and ground state.", "The gap in r²SCAN+rVV10 is typically 20 to 30% too narrow, by our tests."], "caution": "Some of these results are doubtful; see the notes after them.", "structure": {"cell": {"a": 7.621, "b": 10.672, "c": 7.789}, "sites": [["Rb", "4a", 0, 0.0713, 0], ["Rb", "4a", 0, 0.3945, 0.1932], ["Te", "4a", 0, 0.2801, 0.6434], ["S", "8b", 0.2405, 0.3402, 0.8309]], "relaxed_in": "r²SCAN+rVV10", "starting_structure": "a calculated one, made by putting other elements into a structure from the Materials Project or the Crystallography Open Database and relaxing it with the learned potential PET-OMat"}, "values": {"refractive_index_at_long_wavelengths": 2.28, "electronic_permittivity": 5.18, "refractive_index_at_589_nm": 2.66, "refractive_index_at_589_nm_by_polarisation": {"along a": 3.03, "along b": 2.03, "along c": 2.82}, "birefringence_at_long_wavelengths": 0.558, "birefringence_at_589_nm": 1.0, "abbe_number": null, "onset_of_direct_absorption_at_1_per_μm_eV": 2.03, "onset_above_band_gap_eV": 0.08, "onset_of_direct_absorption_at_10_per_μm_eV": 2.54, "direct_absorption_at_589_nm_per_μm": 2.1, "efficiency_of_an_ideal_solar_cell_0.5_μm_thick_by_direct_absorption_percent": 21.0}, "ground_state": {"method": "r²SCAN+rVV10", "program": "dft", "energy_above_hull_meV_per_atom": 0, "magnetic_order": "none"}, "notes_on_the_results": {"notes": ["Every transition is moved up by 0.56 eV, which makes the least direct gap 1.99 eV, as in HSE06. The band gap in HSE06 is 1.94 eV, and without phonons nothing is absorbed between the two.", "The transition across r²SCAN+rVV10's least direct gap, at the zone-boundary point k = (0, 1, 0), is weak: its Kane energy 2|p|²/m is 0.26 eV, as a mean over polarisations (0.00 along a, 0.00 along b and 0.79 along c). The first transition at that point whose mean Kane energy is 1 eV or more lies 0.94 eV higher.", "Some polarisation reaches 1 per μm at 1.99 eV, and at 2.59 eV all of them do, a spread of 0.59 eV. By axis, it is first reached at 2.08 eV along a, 2.59 eV along b and 1.99 eV along c.", "Up to 9 eV, the mean ε₂, smoothed by 0.1 eV, has peaks of 4.1 at 3.0 eV, 5.6 at 4.0 eV, 5.4 at 5.9 eV and 5.0 at 7.8 eV.", "Light of 589 nm lies above the direct gap, so the index there is the real part of a complex one, which we haven't tested and which can change fast with the wavelength. The mean index rises by 0.1895 from 656 to 486 nm, for an Abbe number of 8.8, which doesn't count, since the crystal absorbs at or near those wavelengths.", "Sunlight (AM1.5G) offers 15.9 mA/cm² above the band gap of 1.94 eV, of which a film 500 nm thick on a mirror, with no reflection at its front, absorbs 13.9. With only the radiative loss of a perfect absorber with that gap, a film's efficiency would be 21.0%."]}, "run_times": {"this_property": ["HSE06 single point with band energies (10 atoms, 48 k-points, bands at 4 k-points): 70 s on 16 vCPUs (Intel Xeon).", "r²SCAN+rVV10 single point with independent-particle optics (10 atoms, 60 k-points, 30-point k-mesh for the optics, 102 bands, k·p interpolation between the k-points): 92 s on 4 vCPUs (Intel Xeon).", "r²SCAN+rVV10 single point with independent-particle optics (10 atoms, 60 k-points, 1 k-point for the optics, 17 empty bands): 51 s on 4 vCPUs (Intel Xeon).", "Together these used 28 vCPU-minutes."]}}